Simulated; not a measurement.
{"film": "amorphous In–Ga–Zn oxide (In:Ga:Zn = 1:2:1)", "defect": "one added H", "method": "Plane-wave PAW DFT in VASP 6.6.1, with the potentials In_d, Ga_d_GW, Zn, O and H, at 450 eV, in a periodic amorphous cell of about 72 metal atoms, made self-consistent at the one k-point (¼, ¼, ¼). Each run begins with a rough one in PBEsol, which in a charged cell gives a BRMIX warning, as it starts from neutral atoms. Every run is a single point at a structure that r²SCAN relaxed in our DFT code, in a cell that a learned potential had quenched. A defect's structure is a minimum from a search about one site. It needn't be the lowest there, nor its charge the stable one. The cell has one defect for about 100 O, and a uniform background cancels any charge. Its O are matched to the perfect film's by the least movement, which also names any vacant site, and a distance from the defect is from the nearest of that site and its H. r²SCAN and LAK are meta-GGAs, and HSE06 is a screened hybrid. A quadrupole coupling, as NMR sees it, is C_Q = eQV_zz/h, where V_zz is the largest principal value in size of the electric field gradient at the nucleus, with the atoms at rest and no spin. η is that tensor's asymmetry, from 0 to 1, and near 1 the sign of C_Q means little. Q is 2.85783 for ²H, −25.58 for ¹⁷O, 772 for ¹¹⁵In, 107 for ⁷¹Ga and 122 for ⁶⁷Zn, in mb (Pyykkö, Mol. Phys. 116, 1328, 2018), the last good to 8%. The cores are frozen, so their polarisation is left out. The atoms described are any H, any hydroxyl's O, the nearest metal to any H on metal and, where electrons are trapped, the nearby metal or pair of metals whose spheres gain most s electrons in r²SCAN. Beside an H, those must also match the metals that hold the electrons in our DFT code. If that leaves no O or no metal, the most changed one is added, which is that within 4 Å whose 1s level the defect moves most, up or down. In, Ga and Zn count as bonded to O within 2.65, 2.35 and 2.5 Å, and to H within 2.45, 2.2 and 2.25, and H to O within 1.3.", "film's_making": "The film is modelled by 8 cubic, periodic and stoichiometric cells of 171 atoms, with no surface and no hydrogen of their own. A learned potential cooled each from a melt, at 10 K/ps from 1,900 to 700 K, at no pressure. r²SCAN relaxed the cells to zero pressure, though a cube keeps a shear stress of about 1 GPa, and aged them: it put a vacancy (neutral, and +2) or a proton at each O, or a hydride beside each metal atom, relaxed, undid that and relaxed again, and kept any form that was over 0.04 eV lower with no O–O or metal–metal bond. A wider search can still find lower ones. A sputtered or ALD film isn't made so, and its structure may differ.", "known_errors": "Against PySCF's r²SCAN with all electrons in 11 small molecules, the gradients at In, Ga and Zn were on average 10 to 12% too small with the usual potentials, and 2 to 4% with semicore ones, which free the next s and p shells. With either they were about 4% too small at O, and 3% too large at H. In four cells of amorphous InGaZnO₄, semicore potentials raised In's by 10%, Ga's by 9% and Zn's by 4%. No value here is corrected for that. In five defects' cells with the usual potentials, a cutoff of 600 eV or four k-points moved an element's in r²SCAN by under 1% on average. No larger cell was tried, and no second code has repeated a film.", "lab_check": "Against seven measured couplings of Zn, Ga and O in crystalline oxides and hydroxides, r²SCAN's median miss was 20%, which misses our bar of 15%, LAK's 20% and HSE06's 18%. r²SCAN's were 20 to 26% too small at three Ga, 43% at the one Zn, and up to 17% too large at three O. With semicore potentials, which we tried afterwards, its median miss was 18%. We found none at In or H, or in a film.", "series": "Quadrupole couplings: added H atoms in amorphous In–Ga–Zn oxide (In:Ga:Zn = 1:2:1)", "cell": {"name": "cell 3, site 125", "atoms_with_no_defect": "In18 Ga36 Zn18 O99", "side_Å": 12.83, "film's_density_g/cm³": 5.66}, "charge": "−1", "hydrogen_is": "H on metal", "atoms_within_4_Å_of_the_defect_or_described_below,_by_their_numbers_in_this_cell,_xyz_in_Å": "H 171: 0.00 0.00 0.00; Zn 57: 0.15 -1.66 -0.12; Ga 29: -1.42 0.92 -0.77; O 140: -2.36 0.05 0.67; Ga 40: -1.28 0.84 1.97; O 131: 0.72 -1.32 -2.06; O 103: -0.12 1.81 -1.86; O 122: -1.03 2.29 0.70; O 125: 0.30 0.42 2.72; Ga 31: 1.59 -0.81 2.19; O 74: 0.77 -2.34 1.58; O 166: -2.10 -0.41 -2.03; O 85: 1.87 2.32 0.44; Zn 68: 1.22 0.70 -2.72; O 133: 2.90 -0.50 0.91; O 96: -1.48 -2.72 -0.62; Ga 43: 3.12 1.04 -0.12; Ga 48: 0.39 3.30 -0.57; O 111: 3.03 0.67 -1.91; In 11: -3.34 -1.53 -0.25; In 13: -1.07 -1.90 -3.01; O 135: -2.92 1.99 -1.55", "about_this_form": ["This form came from a search for H on metal, which usually isn't the lowest at this charge: in r²SCAN a hydroxyl beside a metal–metal bond is often lower.", "The film doesn't go back once this defect is undone, so its changes include a lasting rearrangement."], "nuclei": [{"nucleus": "²H of atom 171", "is": "an H on metal", "neighbours_(and_how_many_O_each_metal_has)": "Zn at 1.67 Å (3 O), Ga at 1.86 Å (5 O); nearest O at 2.45 and 2.55 Å", "C_Q_MHz": {"r²SCAN": 0.051, "LAK": 0.053, "HSE06": 0.053}, "η": {"r²SCAN": 0.31, "LAK": 0.31, "HSE06": 0.33}}, {"nucleus": "¹⁷O of atom 140", "is": "the most changed O within 4 Å", "neighbours_(and_how_many_O_each_metal_has)": "Ga at 1.86 Å (4 O), Ga at 1.92 Å (5 O), In at 2.08 Å (6 O)", "from_the_defect_Å": 2.45, "in_the_perfect_film": "Ga at 1.89 Å (4 O), Ga at 1.91 Å (5 O), Zn at 2.14 Å (4 O), In at 2.29 Å (6 O)", "moved_from_there_Å": 1.02, "in_the_perfect_film_in_r²SCAN": {"C_Q_MHz": 0.67, "η": 0.9}, "C_Q_MHz": {"r²SCAN": 4.34, "LAK": 4.07, "HSE06": 4.54}, "η": {"r²SCAN": 0.72, "LAK": 0.7, "HSE06": 0.73}}, {"nucleus": "⁶⁷Zn of atom 57", "is": "the nearest metal to an H on metal", "neighbours": "O at 1.94, 2.01 and 2.04 Å; H at 1.67 Å; nearest metal Ga at 2.85 Å", "from_the_defect_Å": 1.67, "in_the_perfect_film": "O at 1.90, 1.99, 2.00 and 2.14 Å; nearest metal Ga at 2.91 Å", "moved_from_there_Å": 0.21, "in_the_perfect_film_in_r²SCAN": {"C_Q_MHz": -24.7, "η": 0.91}, "C_Q_MHz": {"r²SCAN": 21.9, "LAK": 22.3, "HSE06": 22.5}, "η": {"r²SCAN": 0.51, "LAK": 0.5, "HSE06": 0.55}}], "other_atoms_within_4_Å": {"columns": "the atom (and its neighbours), its distance from the defect in Å, C_Q in MHz in the perfect film in r²SCAN, the same here in r²SCAN, LAK and HSE06, and η here in r²SCAN", "rows": ["Ga 29 (5 O and 1 H, was 5 O) 1.86 12.5 -17.0 -17.1 -17.7 0.52", "Ga 40 (4 O) 2.49 19.4 26.5 26.7 27.4 0.75", "O 131 (InGaZn2) 2.55 1.60 1.07 1.04 1.05 0.31", "O 103 (InGa2Zn) 2.60 2.22 1.30 1.26 1.29 0.86", "O 122 (Ga4, was Ga3) 2.60 4.47 4.54 4.30 4.69 0.24", "O 125 (Ga2Zn) 2.77 4.98 5.16 4.76 5.37 0.73", "Ga 31 (4 O) 2.82 -12.1 13.3 13.2 13.7 0.91", "O 74 (GaZn2) 2.93 5.15 5.06 4.73 5.22 0.31", "O 166 (In2Ga2) 2.95 3.27 3.06 2.90 3.18 0.27", "O 85 (Ga3) 3.01 5.80 5.83 5.52 5.99 0.21", "Zn 68 (5 O) 3.06 -18.0 -18.6 -19.0 -19.1 0.43", "O 133 (InGa2) 3.08 5.31 5.61 5.32 5.79 0.29", "O 96 (In2GaZn) 3.16 -2.87 3.14 2.93 3.30 0.80", "Ga 43 (4 O) 3.29 -10.2 -11.5 -11.6 -12.1 0.78", "Ga 48 (6 O, was 5 O) 3.37 -10.0 -7.7 -7.8 -8.1 0.43", "O 111 (Ga2Zn) 3.64 5.34 5.53 5.27 5.64 0.53", "In 11 (6 O) 3.68 -120 179 177 185 0.78", "In 13 (6 O) 3.72 268 295 293 307 0.66", "O 135 (InGa3) 3.86 3.06 2.85 2.75 2.89 0.86"]}, "run_times": ["r²SCAN ground state, with core levels and field gradients, in VASP, 2 runs (171 to 172 atoms): 829 to 881 s each on 16 vCPUs (AMD EPYC, Intel Xeon).", "LAK ground state, with core levels and field gradients, in VASP (172 atoms): 771 s on 16 vCPUs (Intel Xeon).", "HSE06 ground state, with core levels and field gradients, in VASP (172 atoms): 4,989 s on 16 vCPUs (AMD EPYC)."]}